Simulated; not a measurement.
{"formula": "Ti2Fe3Si4", "space_group": "Cmce", "property": "orbital make-up of the electronic states", "method": {"name": "r²SCAN, with Löwdin's projections of the states", "program": "our DFT code", "known_error": "In our tests on 61 crystals, our DFT code and VASP agreed within 0.05 eV on a centre and 1 point on a share nine times in ten, but another choice of orbitals often changes a share by 10 to 60% of itself, and typically moves a centre by 0.1 eV, or by 0.3 for an early metal's d and 0.7 for a metal's p."}, "notes": ["Our DFT code projects the states on free atoms' orbitals, made orthogonal by Löwdin's method, and our own script averages over energy, so counts and shares are approximate.", "A shell's centre is the mean energy of the middle 80% of its filled states, over all its element's atoms, and its marks are the means around their 10% and 90% points. Its count includes its share of the bonds, so a formally empty shell has one too.", "Energies are from the Fermi level, and states are counted down to −12 eV, or −17 for Ti 3d and Si 3p. A shell may have gaps between its marks, so its centre is a mean and needn't be a level. Weight in a distant band can pull a mark far out, and the centre too.", "Densities of states are of both spins, and are converged to about 5%, except beside narrow peaks and in dips. Those at the Fermi level are averaged over about 0.1 eV, so beside a steep edge they take in its tail.", "The rest of the states lies in shells that aren't named, such as most elements' outer s, or in no orbital, as between the atoms. Most metals' empty p shells aren't projected on, so their neighbours' counts and shares take in part of that weight.", "The remaining notes are on the crystal's structure and ground state.", "r²SCAN puts the magnetic metals Cr, Fe and Co too low in energy beside many of their compounds, so one that has been made can seem unstable, most of all where that element is among its competing phases.", "r²SCAN can give a metal moments that are too large, or that the real one lacks, and can choose the wrong order."], "structure": {"cell": {"a": 4.983, "b": 13.834, "c": 6.56}, "sites": [["Ti", "8f", 0, 0.097, 0.3944], ["Fe", "4a", 0, 0, 0], ["Fe", "8e", 0.25, 0.2642, 0.25], ["Si", "8e", 0.25, 0.4356, 0.25], ["Si", "8f", 0, 0.168, 0.0236]], "relaxed_in": "r²SCAN", "starting_structure": "a guess, made by putting other elements into a known structure and scaling its cell"}, "values": {"filled_shells": {"Ti 3d": {"electrons_per_atom": 3.0, "centre_eV": -2.16, "lower_mark_eV": -5.7, "upper_mark_eV": -0.4}, "Fe 3d": {"electrons_per_atom": 7.0, "centre_eV": -2.38, "lower_mark_eV": -4.7, "upper_mark_eV": -0.8}, "Si 3p": {"electrons_per_atom": 3.0, "centre_eV": -4.45, "lower_mark_eV": -8.7, "upper_mark_eV": -1.4}}, "states_at_the_fermi_level_per_eV_per_atom": 0.44, "mean_states_per_eV_per_atom_in_ranges_from_the_fermi_level": {"−1.5 to 0 eV": 0.71, "−0.3 to 0 eV": 0.45, "0 to 0.3 eV": 0.57, "0 to 1.5 eV": 0.69}, "shares_at_the_fermi_level_percent": {"Fe 3d": 49, "Ti 3d": 35, "Si 3p": 10, "the rest": 7}, "states_at_the_fermi_level_per_eV_per_atom_of_its_element": {"Ti 3d": 0.68, "Fe 3d": 0.64, "Si 3p": 0.097}}, "ground_state": {"method": "r²SCAN", "program": "our DFT code", "energy_above_hull_meV_per_atom": 57, "magnetic_order": "ferromagnetic"}, "notes_on_the_results": {"notes": ["Within 1.5 eV of the Fermi level the density of states, per eV and atom and averaged over about 0.1 eV, is highest (1.09) at the lower end of that range. Within 1.5 eV of the Fermi level it is lowest (0.43) at −0.05 eV."]}, "run_times": {"this_property": ["Our DFT code, r²SCAN single point with density of states (18 atoms, 384 k-points, 1,960-point k-mesh for the density of states, spin-polarised): 2.1 min on 16 vCPUs (AMD EPYC)."]}}